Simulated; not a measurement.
{"material": "Cu on BeTe(110)", "family": "semiconductors under one contact", "design": {"semiconductor": "BeTe", "face": "(110)", "contact": "Cu"}, "name": "Cu on BeTe(110)", "semiconductor": "BeTe", "semiconductor_face": "(110)", "contact": "Cu", "contact_structure": "fcc", "contact_space_group": "Fm-3m", "spin": "none, so any magnetic order is left out", "terminating_element": null, "segregated_element": null, "method": "Periodic cells of alternating semiconductor and contact, each with two interfaces and its own orientation of the contact, which takes the strain. The learned potential PET-MAD chose each cell's endings and arrangement. Our DFT code then relaxed all but the semiconductor's middle in r²SCAN (PAW, 480 eV). A barrier joins r²SCAN's Fermi level to the bulk's HSE06 band edges through the electrostatic potential in that middle, with spin–orbit coupling in the valence edge. It and the interface energy are means of the cell's two interfaces. The interface energy is against the bulk semiconductor and the strained contact, whose strain energy is the learned potential's, at the chemical potentials given, which are in the middle of any range that is left free, and against the pure element for any added atoms. That with no reservoir has each cell at the potentials that favour it least, of those that the two crystals allow. A relaxation has settled once its forces are under 0.12 eV/Å and the next step promises under 0.03 eV, or once they are under 0.35 eV/Å and two steps have gained under 0.03 eV.", "check_against_measurements": {"summary": "The calculated electron barriers were compared with 84 published values, for cleanly laid metals and a few silicides on 16 semiconductors, and their difference between two semiconductors under one contact was 0.42 eV off (root mean square), or 0.38 eV without two partly finished cases. Diamond, SiC, GaN and ZnO were then set aside, as their barriers had been 0.6 to 1.2 eV off in separate checks of changing the contact, and on the other eleven it was 0.30 eV off, against 0.58 eV for predicting none, with barriers that were 0.16 eV too low on average, and nearly 0.4 eV on ZnS, ZnTe and CdTe. The difference between two contacts on one III–V crystal was worse than predicting none, and so was that between two nitrides or other such compounds on Si or Ge. On Ge, counting a later comparison, six of the seven contacts that were calculated under 0.35 eV measure 0.49 to 0.60. The ordered alloys, InAs, GaSb, AlSb, AlP, BP, BAs, BeTe, CdSe, the polar faces of CdS, compound contacts on any of these but Si and Ge, hole barriers, interface energies and the effect of changing the face are unchecked.", "properties": {"electron barrier": {"bar": "missed, with an error in a change of 0.42 eV, against a bar of 0.40 and 1.50 for predicting no change, once two partly finished cases are counted", "least_change_taken_as_resolved": "0.45 eV"}}, "failed": {"a barrier's change between two contacts on one III–V crystal": "an error in a change of 0.22 eV, against a bar of 0.40 and 0.17 for predicting no change", "a barrier's change between two nitrides or other such compounds on Si or Ge": "an error in a change of 0.36 eV, against a bar of 0.40 and 0.26 for predicting no change"}}, "notes": ["every interface is clean and at 0 K; the search lets the outer 3 to 4 Å of each crystal mix, which for a reactive metal can take up most or all of the contact, as that may be only 11 Å thick", "the search is short and can miss the lowest arrangement, and the barriers have no image lowering or band bending", "the k-mesh is shifted to leave out the zone's centre, so states at a band's very edge aren't sampled; a negative barrier means that the Fermi level lies in the band, and its size is rough", "VASP supplied the band edges' small steps from the k-mesh to the true extrema, and the spin–orbit shift"], "caution": "Some of these results are doubtful; see the notes after them.", "electron_barrier_eV": 1.77, "hole_barrier_eV": 0.64, "hse06_band_gap_eV": 2.41, "interface_energy_J_per_m2": 1.17, "interface_energy_with_no_reservoir_J_per_m2": 1.4, "values_are": "means over the cells", "cells_without_a_result": 0, "barrier_standard_error_eV": 0.08, "barrier_standard_error_is": "from the difference between a cell's two interfaces", "chemical_potentials_against_the_elements_eV": {"Be": -0.47, "Te": -0.47, "Cu": 0.0}, "cells": [{"contact_face": "(111)", "contact_strains_percent": [3.9, -1.6], "area_angstrom2": 90.6, "formula": "Be57Cu114Te60", "electron_barrier_eV": 1.65, "hole_barrier_eV": 0.76, "interface_energy_J_per_m2": 1.16, "rough_electron_barriers_at_the_semiconductors_upper_and_lower_faces_from_the_field_in_its_middle_eV": [1.51, 1.8], "k_mesh": [4, 2, 1], "largest_force_eV_per_angstrom": 0.022, "relaxation_settled": true, "thickest_mixed_layer_angstrom": 0.0, "contact_atoms": 114, "contact_atoms_over_3.6_angstrom_from_the_semiconductors": 82, "structure_from_the_learned_potential": {"lattice_angstrom": [[4.002, 5.66, 0.0], [-12.007, 5.66, 0.0], [-5.437, 3.923, 44.538]], "species": ["Cu", "Cu", "Cu", "Cu", "Cu", "Cu", "Cu", "Cu", "Cu", "Cu", "Cu", "Cu", "Cu", "Cu", "Cu", "Cu", "Cu", "Cu", "Cu", "Cu", "Cu", "Cu", "Cu", "Cu", "Cu", "Cu", "Cu", "Cu", "Cu", "Cu", "Cu", "Cu", "Be", "Te", "Cu", "Be", "Te", "Te", "Te", "Te", "Te", "Te", "Be", "Te", "Be", "Be", "Be", "Te", "Te", "Te", "Be", "Te", "Be", "Be", "Be", "Be", "Be", "Be", "Be", "Te", "Te", "Te", "Te", "Te", "Te", "Te", "Te", "Be", "Be", "Be", "Be", "Te", "Te", "Te", "Te", "Be", "Be", "Be", "Be", "Te", "Te", "Te", "Te", "Be", "Be", "Be", "Be", "Te", "Te", "Te", "Te", "Be", "Be", "Be", "Be", "Te", "Te", "Te", "Te", "Be", "Be", "Be", "Be", "Te", "Te", "Te", "Te", "Be", "Be", "Be", "Be", "Te", "Te", "Te", "Te", "Be", "Be", "Be", "Be", "Te", "Te", "Te", "Te", "Be", "Be", "Be", "Be", "Be", "Be", "Te", "Be", "Te", "Be", "Te", "Te", "Be", "Be", "Te", "Be", "Be", "Te", "Te", "Te", "Te", "Te", "Te", "Te", "Cu", "Be", "Be", "Be", "Cu", "Cu", "Cu", "Cu", "Cu", "Cu", "Cu", "Cu", "Cu", "Cu", "Cu", "Cu", "Cu", "Cu", "Cu", "Cu", "Cu", "Cu", "Cu", "Cu", "Cu", "Cu", "Cu", "Cu", "Cu", "Cu", "Cu", "Cu", "Cu", "Cu", "Cu", "Cu", "Cu", "Cu", "Cu", "Cu", "Cu", "Cu", "Cu", "Cu", "Cu", "Cu", "Cu", "Cu", "Cu", "Cu", "Cu", "Cu", "Cu", "Cu", "Cu", "Cu", "Cu", "Cu", "Cu", "Cu", "Cu", "Cu", "Cu", "Cu", "Cu", "Cu", "Cu", "Cu", "Cu", "Cu", "Cu", "Cu", "Cu", "Cu", "Cu", "Cu", "Cu", "Cu", "Cu", "Cu", "Cu", "Cu", "Cu", "Cu"], "cartesian_positions_angstrom": [[-7.16, 5.574, -18.227], [-9.642, 4.874, -18.201], [-8.837, 7.426, -18.201], [2.18, 6.014, -18.18], [1.409, 3.562, -18.172], [-11.327, 6.71, -18.174], [-4.58, 6.33, -18.128], [-0.35, 5.32, -18.141], [-6.374, 8.064, -18.171], [-5.354, 3.876, -18.114], [-3.591, 2.124, -18.131], [-3.876, 8.772, -18.13], [-1.06, 2.814, -18.14], [-2.11, 7.061, -18.093], [-8.105, 9.862, -18.129], [-2.816, 4.566, -18.073], [-8.638, 5.929, -16.243], [-6.161, 6.428, -16.243], [-10.259, 7.862, -16.215], [0.708, 6.287, -16.151], [-4.271, 4.826, -16.094], [-1.027, 8.119, -16.094], [-5.316, 9.134, -16.123], [-0.693, 1.38, -16.131], [-7.069, 10.878, -16.118], [-6.866, 4.103, -16.092], [-2.474, 3.095, -16.053], [0.001, 3.914, -16.072], [2.535, 4.586, -16.068], [-1.776, 5.559, -16.028], [-3.644, 7.289, -15.984], [-7.75, 8.427, -16.022], [-0.138, 5.561, -14.125], [-5.816, 7.612, -14.081], [-7.566, 5.689, -14.104], [-8.134, 11.242, -14.078], [-2.005, 7.143, -13.92], [-10.005, 6.848, -13.936], [-2.089, 1.411, -13.894], [-4.015, 4.355, -12.123], [-0.022, 4.197, -12.088], [-8.064, 9.888, -12.031], [-10.036, 8.457, -11.983], [-7.89, 4.315, -11.966], [-2.114, 2.948, -11.891], [-5.935, 8.682, -11.881], [-1.913, 8.583, -11.841], [-2.025, 1.414, -9.999], [-5.967, 7.121, -10.008], [-10.018, 7.052, -10.002], [-3.994, 5.63, -10.063], [-1.983, 7.042, -9.975], [-0.001, 5.634, -10.035], [-8.042, 11.32, -10.012], [-7.96, 5.704, -9.987], [-1.987, 8.486, -7.997], [-10.013, 8.483, -8.002], [-2.017, 2.832, -7.996], [-5.987, 8.508, -7.997], [-0.0, 4.232, -8.017], [-8.01, 9.901, -8.011], [-4.004, 4.253, -8.012], [-7.986, 4.259, -7.998], [-6.004, 7.075, -6.004], [-2.001, 7.075, -6.004], [-10.006, 7.075, -6.004], [-2.001, 1.415, -6.004], [-8.005, 5.66, -6.004], [-4.002, 5.66, -6.004], [0.0, 0.0, -6.004], [0.0, 5.66, -6.004], [-8.005, 4.245, -4.002], [-4.002, 4.245, -4.002], [-8.005, 9.905, -4.002], [0.0, 4.245, -4.002], [-6.004, 8.49, -4.002], [-6.004, 2.83, -4.002], [2.001, 2.83, -4.002], [-2.001, 2.83, -4.002], [-6.004, 7.075, -2.001], [-2.001, 7.075, -2.001], [-10.006, 7.075, -2.001], [-2.001, 1.415, -2.001], [-8.005, 5.66, -2.001], [-4.002, 5.66, -2.001], [0.0, 0.0, -2.001], [0.0, 5.66, -2.001], [-8.005, 4.245, 0.0], [-4.002, 4.245, 0.0], [-8.005, 9.905, 0.0], [0.0, 4.245, 0.0], [-6.004, 8.49, 0.0], [-6.004, 2.83, 0.0], [2.001, 2.83, 0.0], [-2.001, 2.83, 0.0], [-6.004, 7.075, 2.001], [-2.001, 7.075, 2.001], [-10.006, 7.075, 2.001], [-2.001, 1.415, 2.001], [-8.005, 5.66, 2.001], [-4.002, 5.66, 2.001], [0.0, 0.0, 2.001], [0.0, 5.66, 2.001], [-8.005, 4.245, 4.002], [-4.002, 4.245, 4.002], [-8.005, 9.905, 4.002], [0.0, 4.245, 4.002], [-6.004, 8.49, 4.002], [-6.004, 2.83, 4.002], [2.001, 2.83, 4.002], [-2.001, 2.83, 4.002], [-6.004, 7.075, 6.004], [-2.001, 7.075, 6.004], [-10.006, 7.075, 6.004], [-2.001, 1.415, 6.004], [-8.005, 5.66, 6.004], [-4.002, 5.66, 6.004], [0.0, 0.0, 6.004], [0.0, 5.66, 6.004], [-7.993, 9.914, 7.997], [-0.012, 4.24, 8.02], [-4.01, 4.227, 8.018], [-8.002, 4.254, 8.023], [-10.0, 8.508, 7.983], [-5.996, 8.497, 7.979], [-2.014, 8.479, 8.0], [-2.011, 2.816, 8.003], [-7.979, 11.345, 9.985], [-0.029, 5.634, 10.039], [-9.993, 7.116, 9.991], [-8.003, 5.69, 10.02], [-5.98, 7.064, 9.969], [-4.013, 5.612, 10.036], [-2.017, 1.383, 10.001], [-2.031, 7.05, 10.007], [-9.959, 8.653, 11.878], [-5.993, 8.587, 11.846], [-7.938, 9.969, 11.979], [-2.066, 8.516, 11.94], [-2.019, 2.77, 11.991], [-0.057, 4.211, 12.072], [-4.03, 4.152, 12.067], [-8.006, 4.303, 12.062], [-5.937, 7.117, 13.834], [-2.155, 7.011, 13.912], [-2.054, 1.237, 13.961], [-9.754, 7.352, 13.942], [-7.712, 11.316, 14.149], [-0.147, 5.574, 14.128], [-7.899, 5.709, 14.111], [-4.148, 5.455, 14.122], [-9.529, 9.032, 16.08], [-4.228, 3.873, 16.082], [-7.084, 9.755, 16.153], [-6.066, 5.467, 16.013], [-2.745, 8.696, 16.051], [-1.686, 4.544, 16.118], [-0.002, 2.733, 16.176], [-7.818, 7.239, 16.059], [0.736, 5.16, 16.209], [-0.924, 6.995, 16.203], [-5.307, 8.051, 16.157], [-10.382, 6.468, 16.249], [-8.518, 4.776, 16.161], [-3.525, 6.244, 16.183], [3.155, 5.881, 16.258], [-2.498, 2.139, 16.269], [-5.746, 4.061, 18.116], [-9.227, 7.579, 18.181], [-8.513, 10.064, 18.179], [1.065, 3.713, 18.207], [-4.232, 8.972, 18.155], [-3.198, 4.775, 18.174], [-6.759, 8.286, 18.17], [-0.706, 5.517, 18.222], [-4.995, 6.524, 18.16], [-7.476, 5.834, 18.153], [-3.972, 2.343, 18.215], [-2.473, 7.263, 18.198], [-9.989, 5.084, 18.218], [0.27, 1.246, 18.251], [-1.433, 3.041, 18.247], [1.766, 6.224, 18.27], [-2.923, 3.325, 20.246], [0.318, 6.516, 20.274], [-0.396, 4.043, 20.255], [-4.692, 5.068, 20.197], [-1.44, 8.279, 20.228], [-2.183, 5.789, 20.233], [-7.197, 4.368, 20.192], [-3.942, 7.543, 20.233], [-8.93, 6.141, 20.235], [-5.682, 9.311, 20.229], [-6.437, 6.842, 20.226], [-10.663, 7.922, 20.264], [-7.432, 11.091, 20.259], [-8.179, 8.626, 20.235], [-1.162, 1.564, 20.293], [2.09, 4.745, 20.269], [-4.39, 3.621, 22.275], [-1.15, 6.807, 22.276], [-1.88, 4.327, 22.276], [-6.141, 5.385, 22.27], [-2.895, 8.583, 22.27], [-3.644, 6.09, 22.271], [-8.637, 4.692, 22.28], [-5.389, 7.868, 22.285], [-10.373, 6.467, 22.31], [-7.124, 9.643, 22.305], [-7.879, 7.172, 22.29], [-0.108, 2.576, 22.31], [3.141, 5.758, 22.328], [-9.616, 8.947, 22.311], [-2.637, 1.855, 22.295], [0.633, 5.047, 22.304], [-5.83, 3.932, 24.332], [-2.593, 7.133, 24.316], [-3.335, 4.634, 24.318], [-7.581, 5.723, 24.334], [-4.341, 8.909, 24.331], [-5.083, 6.416, 24.32], [-10.083, 5.022, 24.356], [-6.827, 8.191, 24.366], [0.181, 1.122, 24.38], [-8.566, 9.954, 24.381], [-9.319, 7.499, 24.368], [-1.597, 2.847, 24.31], [1.671, 6.051, 24.347], [0.934, 3.588, 24.357], [-4.109, 2.144, 24.321], [-0.842, 5.339, 24.303]]}, "structure_relaxed_in_r2scan": {"lattice_angstrom": [[4.002, 5.66, 0.0], [-12.007, 5.66, 0.0], [-5.473, 3.913, 44.514]], "species": ["Cu", "Cu", "Cu", "Cu", "Cu", "Cu", "Cu", "Cu", "Cu", "Cu", "Cu", "Cu", "Cu", "Cu", "Cu", "Cu", "Cu", "Cu", "Cu", "Cu", "Cu", "Cu", "Cu", "Cu", "Cu", "Cu", "Cu", "Cu", "Cu", "Cu", "Cu", "Cu", "Be", "Te", "Cu", "Be", "Te", "Te", "Te", "Te", "Te", "Te", "Be", "Te", "Be", "Be", "Be", "Te", "Te", "Te", "Be", "Te", "Be", "Be", "Be", "Be", "Be", "Be", "Be", "Te", "Te", "Te", "Te", "Te", "Te", "Te", "Te", "Be", "Be", "Be", "Be", "Te", "Te", "Te", "Te", "Be", "Be", "Be", "Be", "Te", "Te", "Te", "Te", "Be", "Be", "Be", "Be", "Te", "Te", "Te", "Te", "Be", "Be", "Be", "Be", "Te", "Te", "Te", "Te", "Be", "Be", "Be", "Be", "Te", "Te", "Te", "Te", "Be", "Be", "Be", "Be", "Te", "Te", "Te", "Te", "Be", "Be", "Be", "Be", "Te", "Te", "Te", "Te", "Be", "Be", "Be", "Be", "Be", "Be", "Te", "Be", "Te", "Be", "Te", "Te", "Be", "Be", "Te", "Be", "Be", "Te", "Te", "Te", "Te", "Te", "Te", "Te", "Cu", "Be", "Be", "Be", "Cu", "Cu", "Cu", "Cu", "Cu", "Cu", "Cu", "Cu", "Cu", "Cu", "Cu", "Cu", "Cu", "Cu", "Cu", "Cu", "Cu", "Cu", "Cu", "Cu", "Cu", "Cu", "Cu", "Cu", "Cu", "Cu", "Cu", "Cu", "Cu", "Cu", "Cu", "Cu", "Cu", "Cu", "Cu", "Cu", "Cu", "Cu", "Cu", "Cu", "Cu", "Cu", "Cu", "Cu", "Cu", "Cu", "Cu", "Cu", "Cu", "Cu", "Cu", "Cu", "Cu", "Cu", "Cu", "Cu", "Cu", "Cu", "Cu", "Cu", "Cu", "Cu", "Cu", "Cu", "Cu", "Cu", "Cu", "Cu", "Cu", "Cu", "Cu", "Cu", "Cu", "Cu", "Cu", "Cu", "Cu", "Cu", "Cu", "Cu"], "cartesian_positions_angstrom": [[-7.148, 5.577, -18.208], [-9.638, 4.879, -18.193], [-8.83, 7.429, -18.188], [2.181, 6.017, -18.161], [1.415, 3.562, -18.167], [-11.318, 6.71, -18.163], [-4.579, 6.329, -18.126], [-0.348, 5.313, -18.13], [-6.366, 8.066, -18.148], [-5.35, 3.868, -18.115], [-3.589, 2.121, -18.125], [-3.874, 8.778, -18.123], [-1.053, 2.805, -18.135], [-2.113, 7.056, -18.082], [-8.102, 9.86, -18.12], [-2.814, 4.567, -18.086], [-8.633, 5.932, -16.231], [-6.147, 6.432, -16.226], [-10.268, 7.872, -16.207], [0.696, 6.277, -16.147], [-4.273, 4.822, -16.095], [-1.035, 8.119, -16.092], [-5.311, 9.143, -16.108], [-0.693, 1.382, -16.119], [-7.068, 10.874, -16.11], [-6.866, 4.113, -16.081], [-2.483, 3.091, -16.052], [-0.014, 3.904, -16.061], [2.535, 4.588, -16.056], [-1.793, 5.545, -16.026], [-3.636, 7.296, -16.002], [-7.757, 8.43, -16.019], [-0.145, 5.528, -14.142], [-5.84, 7.625, -14.077], [-7.574, 5.666, -14.097], [-8.137, 11.238, -14.085], [-2.008, 7.128, -13.926], [-10.009, 6.87, -13.944], [-2.098, 1.412, -13.906], [-4.016, 4.347, -12.102], [-0.022, 4.196, -12.075], [-8.065, 9.895, -12.023], [-10.031, 8.462, -11.973], [-7.888, 4.307, -11.957], [-2.103, 2.946, -11.889], [-5.946, 8.686, -11.875], [-1.912, 8.579, -11.849], [-2.024, 1.414, -9.997], [-5.97, 7.122, -10.004], [-10.015, 7.053, -9.999], [-3.996, 5.632, -10.052], [-1.987, 7.046, -9.981], [-0.005, 5.639, -10.034], [-8.041, 11.325, -10.011], [-7.959, 5.706, -9.983], [-1.987, 8.486, -8.0], [-10.014, 8.487, -8.004], [-2.019, 2.834, -7.997], [-5.988, 8.508, -7.999], [-0.004, 4.237, -8.017], [-8.011, 9.903, -8.01], [-4.007, 4.255, -8.006], [-7.984, 4.26, -7.997], [-6.004, 7.075, -6.004], [-2.001, 7.075, -6.004], [-10.006, 7.075, -6.004], [-2.001, 1.415, -6.004], [-8.005, 5.66, -6.004], [-4.002, 5.66, -6.004], [0.0, 0.0, -6.004], [0.0, 5.66, -6.004], [-8.005, 4.245, -4.002], [-4.002, 4.245, -4.002], [-8.005, 9.905, -4.002], [0.0, 4.245, -4.002], [-6.004, 8.49, -4.002], [-6.004, 2.83, -4.002], [2.001, 2.83, -4.002], [-2.001, 2.83, -4.002], [-6.004, 7.075, -2.001], [-2.001, 7.075, -2.001], [-10.006, 7.075, -2.001], [-2.001, 1.415, -2.001], [-8.005, 5.66, -2.001], [-4.002, 5.66, -2.001], [0.0, 0.0, -2.001], [0.0, 5.66, -2.001], [-8.005, 4.245, 0.0], [-4.002, 4.245, 0.0], [-8.005, 9.905, 0.0], [0.0, 4.245, 0.0], [-6.004, 8.49, 0.0], [-6.004, 2.83, 0.0], [2.001, 2.83, 0.0], [-2.001, 2.83, 0.0], [-6.004, 7.075, 2.001], [-2.001, 7.075, 2.001], [-10.006, 7.075, 2.001], [-2.001, 1.415, 2.001], [-8.005, 5.66, 2.001], [-4.002, 5.66, 2.001], [0.0, 0.0, 2.001], [0.0, 5.66, 2.001], [-8.005, 4.245, 4.002], [-4.002, 4.245, 4.002], [-8.005, 9.905, 4.002], [0.0, 4.245, 4.002], [-6.004, 8.49, 4.002], [-6.004, 2.83, 4.002], [2.001, 2.83, 4.002], [-2.001, 2.83, 4.002], [-6.004, 7.075, 6.004], [-2.001, 7.075, 6.004], [-10.006, 7.075, 6.004], [-2.001, 1.415, 6.004], [-8.005, 5.66, 6.004], [-4.002, 5.66, 6.004], [0.0, 0.0, 6.004], [0.0, 5.66, 6.004], [-7.993, 9.918, 7.998], [-0.013, 4.24, 8.019], [-4.009, 4.231, 8.018], [-8.002, 4.258, 8.022], [-10.0, 8.508, 7.989], [-5.995, 8.498, 7.984], [-2.013, 8.481, 8.004], [-2.012, 2.814, 8.008], [-7.98, 11.352, 9.988], [-0.03, 5.632, 10.046], [-9.994, 7.12, 9.995], [-8.002, 5.696, 10.023], [-5.98, 7.072, 9.974], [-4.014, 5.618, 10.04], [-2.019, 1.382, 10.004], [-2.029, 7.051, 10.007], [-9.965, 8.65, 11.894], [-5.982, 8.591, 11.854], [-7.934, 9.968, 11.974], [-2.061, 8.521, 11.94], [-2.025, 2.775, 11.993], [-0.062, 4.209, 12.076], [-4.03, 4.163, 12.06], [-8.0, 4.314, 12.056], [-5.93, 7.132, 13.842], [-2.164, 7.026, 13.921], [-2.072, 1.243, 13.952], [-9.753, 7.356, 13.962], [-7.716, 11.297, 14.15], [-0.164, 5.585, 14.143], [-7.879, 5.708, 14.126], [-4.147, 5.438, 14.149], [-9.512, 9.041, 16.086], [-4.213, 3.874, 16.076], [-7.08, 9.75, 16.144], [-6.046, 5.473, 16.01], [-2.717, 8.704, 16.06], [-1.664, 4.545, 16.115], [0.017, 2.73, 16.179], [-7.792, 7.243, 16.093], [0.749, 5.156, 16.21], [-0.898, 6.997, 16.194], [-5.289, 8.058, 16.16], [-10.368, 6.466, 16.247], [-8.5, 4.778, 16.152], [-3.512, 6.243, 16.188], [3.168, 5.88, 16.254], [-2.474, 2.154, 16.254], [-5.731, 4.066, 18.136], [-9.221, 7.576, 18.174], [-8.507, 10.067, 18.183], [1.071, 3.716, 18.216], [-4.223, 8.979, 18.16], [-3.181, 4.782, 18.175], [-6.753, 8.288, 18.178], [-0.699, 5.525, 18.221], [-4.986, 6.53, 18.161], [-7.465, 5.838, 18.155], [-3.965, 2.35, 18.208], [-2.462, 7.269, 18.181], [-9.981, 5.086, 18.218], [0.276, 1.257, 18.251], [-1.428, 3.047, 18.239], [1.773, 6.233, 18.258], [-2.927, 3.323, 20.239], [0.321, 6.517, 20.267], [-0.4, 4.047, 20.249], [-4.688, 5.069, 20.201], [-1.443, 8.277, 20.234], [-2.185, 5.795, 20.225], [-7.201, 4.372, 20.194], [-3.938, 7.545, 20.234], [-8.931, 6.135, 20.242], [-5.682, 9.306, 20.225], [-6.436, 6.835, 20.23], [-10.657, 7.922, 20.262], [-7.436, 11.095, 20.256], [-8.183, 8.63, 20.232], [-1.166, 1.568, 20.29], [2.088, 4.753, 20.26], [-4.394, 3.613, 22.272], [-1.154, 6.8, 22.272], [-1.886, 4.326, 22.266], [-6.144, 5.373, 22.269], [-2.906, 8.582, 22.265], [-3.644, 6.086, 22.263], [-8.65, 4.684, 22.282], [-5.396, 7.864, 22.273], [-10.381, 6.458, 22.304], [-7.128, 9.639, 22.294], [-7.882, 7.174, 22.276], [-0.11, 2.577, 22.296], [3.13, 5.755, 22.324], [-9.622, 8.946, 22.298], [-2.646, 1.853, 22.289], [0.629, 5.043, 22.296], [-5.844, 3.92, 24.329], [-2.606, 7.125, 24.301], [-3.349, 4.63, 24.308], [-7.594, 5.716, 24.312], [-4.357, 8.902, 24.325], [-5.094, 6.412, 24.299], [-10.108, 5.008, 24.349], [-6.837, 8.178, 24.354], [0.167, 1.117, 24.359], [-8.583, 9.946, 24.358], [-9.334, 7.49, 24.344], [-1.61, 2.841, 24.3], [1.65, 6.05, 24.336], [0.919, 3.578, 24.344], [-4.124, 2.135, 24.315], [-0.856, 5.325, 24.296]]}}, {"contact_face": "(100)", "contact_strains_percent": [6.2, 0.1], "area_angstrom2": 68.0, "formula": "Be34Cu76Te39", "electron_barrier_eV": 1.91, "hole_barrier_eV": 0.5, "interface_energy_J_per_m2": 1.18, "rough_electron_barriers_at_the_semiconductors_upper_and_lower_faces_from_the_field_in_its_middle_eV": [1.68, 2.14], "k_mesh": [6, 2, 1], "largest_force_eV_per_angstrom": 0.027, "relaxation_settled": true, "thickest_mixed_layer_angstrom": 0.5, "contact_atoms": 76, "contact_atoms_over_3.6_angstrom_from_the_semiconductors": 49, "structure_from_the_learned_potential": {"lattice_angstrom": [[0.0, 5.66, 0.0], [-12.007, 0.0, 0.0], [2.367, -0.388, 38.496]], "species": ["Cu", "Cu", "Cu", "Cu", "Cu", "Cu", "Cu", "Cu", "Cu", "Cu", "Cu", "Cu", "Cu", "Cu", "Cu", "Cu", "Cu", "Cu", "Cu", "Cu", "Cu", "Cu", "Te", "Te", "Te", "Te", "Te", "Te", "Be", "Be", "Be", "Be", "Be", "Be", "Te", "Te", "Te", "Te", "Te", "Te", "Be", "Be", "Be", "Te", "Te", "Te", "Be", "Be", "Be", "Te", "Te", "Te", "Be", "Be", "Be", "Te", "Te", "Te", "Be", "Be", "Be", "Te", "Te", "Te", "Be", "Be", "Be", "Te", "Te", "Te", "Be", "Be", "Be", "Te", "Te", "Te", "Be", "Be", "Be", "Te", "Te", "Te", "Be", "Be", "Be", "Be", "Be", "Be", "Te", "Te", "Te", "Te", "Te", "Te", "Cu", "Cu", "Cu", "Cu", "Be", "Cu", "Cu", "Cu", "Cu", "Cu", "Cu", "Cu", "Cu", "Cu", "Cu", "Cu", "Cu", "Cu", "Cu", "Cu", "Cu", "Cu", "Cu", "Cu", "Cu", "Cu", "Cu", "Cu", "Cu", "Cu", "Cu", "Cu", "Cu", "Cu", "Cu", "Cu", "Cu", "Cu", "Cu", "Cu", "Cu", "Cu", "Cu", "Cu", "Cu", "Cu", "Cu", "Cu", "Cu", "Cu", "Cu", "Cu", "Cu", "Cu", "Cu"], "cartesian_positions_angstrom": [[-10.247, 4.458, -15.796], [-9.085, 2.091, -15.793], [-11.405, 1.097, -15.788], [-1.844, 5.594, -15.737], [-0.653, 3.343, -15.751], [-7.808, 5.549, -15.731], [-6.599, 3.259, -15.701], [-4.224, 4.43, -15.672], [-5.438, 1.032, -15.653], [-3.012, 2.206, -15.654], [-8.531, 3.718, -14.22], [-11.958, 5.151, -14.14], [-1.207, 1.614, -14.029], [-3.583, 0.509, -13.994], [-10.918, 2.749, -14.007], [-4.85, 2.68, -13.958], [-7.283, 1.575, -13.963], [-9.605, 0.522, -13.921], [-6.06, 4.993, -13.884], [-2.25, 3.916, -13.854], [-9.231, 2.457, -12.235], [-11.444, 1.013, -12.209], [-4.147, 4.442, -12.174], [-8.018, 4.935, -12.132], [-0.245, 3.992, -11.966], [-2.027, 1.434, -10.121], [-5.987, 1.561, -10.077], [-9.975, 1.444, -9.946], [-4.059, 5.758, -9.942], [-0.066, 5.71, -9.938], [-7.908, 0.167, -9.801], [-2.014, 2.781, -8.065], [-5.974, 2.817, -8.021], [-10.029, 2.898, -7.967], [-3.991, 4.245, -8.014], [-0.024, 4.244, -7.999], [-7.987, 4.235, -7.989], [-2.001, 1.415, -6.004], [-10.006, 1.415, -6.004], [-6.004, 1.415, -6.004], [0.0, 0.0, -6.004], [-8.005, 0.0, -6.004], [-4.002, 0.0, -6.004], [0.0, 4.245, -4.002], [-8.005, 4.245, -4.002], [-4.002, 4.245, -4.002], [-10.006, 2.83, -4.002], [-6.004, 2.83, -4.002], [-2.001, 2.83, -4.002], [-10.006, 1.415, -2.001], [-6.004, 1.415, -2.001], [-2.001, 1.415, -2.001], [-8.005, 0.0, -2.001], [-4.002, 0.0, -2.001], [0.0, 0.0, -2.001], [-8.005, 4.245, 0.0], [-4.002, 4.245, 0.0], [0.0, 4.245, 0.0], [-6.004, 2.83, 0.0], [-2.001, 2.83, 0.0], [-10.006, 2.83, 0.0], [-6.004, 1.415, 2.001], [-2.001, 1.415, 2.001], [-10.006, 1.415, 2.001], [-4.002, 0.0, 2.001], [0.0, 0.0, 2.001], [-8.005, 0.0, 2.001], [-4.002, 4.245, 4.002], [0.0, 4.245, 4.002], [-8.005, 4.245, 4.002], [-2.001, 2.83, 4.002], [-10.006, 2.83, 4.002], [-6.004, 2.83, 4.002], [-2.001, 1.415, 6.004], [-10.006, 1.415, 6.004], [-6.004, 1.415, 6.004], [0.0, 0.0, 6.004], [-8.005, 0.0, 6.004], [-4.002, 0.0, 6.004], [-11.99, 4.222, 7.977], [-4.015, 4.25, 7.994], [-8.017, 4.233, 8.004], [-2.022, 2.878, 7.989], [-9.984, 2.82, 8.007], [-6.024, 2.82, 8.032], [-11.969, 0.146, 9.772], [-4.004, 5.708, 9.96], [-8.032, 5.662, 9.958], [-1.966, 1.455, 10.015], [-6.035, 1.356, 10.015], [-9.981, 1.489, 10.054], [-4.161, 4.106, 11.829], [-11.923, 4.818, 12.045], [-7.961, 4.288, 12.153], [-10.221, 2.808, 12.342], [-0.794, 1.86, 12.447], [-3.059, 0.754, 12.5], [-6.591, 2.002, 12.45], [-1.996, 3.873, 12.828], [-7.245, 5.819, 14.124], [-9.72, 4.591, 14.135], [-5.987, 3.586, 14.153], [-10.894, 1.186, 14.15], [-1.272, 5.763, 14.224], [-8.491, 2.327, 14.133], [-4.892, 1.241, 14.207], [-0.096, 3.377, 14.261], [-3.638, 4.699, 14.281], [-2.483, 2.303, 14.324], [-1.861, 4.061, 15.938], [-0.643, 1.75, 15.986], [-11.443, 5.161, 15.928], [-4.294, 2.939, 15.932], [-3.089, 0.65, 15.996], [-7.862, 4.08, 15.889], [-6.684, 1.822, 15.836], [-5.493, 5.209, 15.944], [-10.252, 2.891, 15.881], [-9.08, 0.649, 15.855], [-2.472, 2.361, 17.65], [-1.257, 5.74, 17.657], [-0.054, 3.479, 17.636], [-4.886, 1.238, 17.653], [-3.682, 4.605, 17.657], [-8.466, 2.351, 17.599], [-7.275, 5.782, 17.611], [-6.088, 3.477, 17.622], [-10.847, 1.217, 17.646], [-9.654, 4.614, 17.604], [-3.066, 0.648, 19.358], [-1.866, 4.052, 19.356], [-0.668, 1.787, 19.352], [-5.464, 5.164, 19.34], [-4.262, 2.918, 19.368], [-9.069, 0.656, 19.327], [-7.866, 4.053, 19.315], [-6.666, 1.794, 19.348], [-11.476, 5.182, 19.345], [-10.273, 2.937, 19.331], [-3.64, 4.606, 21.099], [-2.45, 2.342, 21.08], [-1.276, 5.762, 21.089], [-6.044, 3.463, 21.075], [-4.854, 1.198, 21.05], [-9.687, 4.641, 21.042], [-8.484, 2.374, 21.006], [-7.258, 5.727, 21.001], [-0.089, 3.492, 21.068], [-10.884, 1.241, 21.035]]}, "structure_relaxed_in_r2scan": {"lattice_angstrom": [[0.0, 5.66, 0.0], [-12.007, 0.0, 0.0], [2.368, -0.374, 38.516]], "species": ["Cu", "Cu", "Cu", "Cu", "Cu", "Cu", "Cu", "Cu", "Cu", "Cu", "Cu", "Cu", "Cu", "Cu", "Cu", "Cu", "Cu", "Cu", "Cu", "Cu", "Cu", "Cu", "Te", "Te", "Te", "Te", "Te", "Te", "Be", "Be", "Be", "Be", "Be", "Be", "Te", "Te", "Te", "Te", "Te", "Te", "Be", "Be", "Be", "Te", "Te", "Te", "Be", "Be", "Be", "Te", "Te", "Te", "Be", "Be", "Be", "Te", "Te", "Te", "Be", "Be", "Be", "Te", "Te", "Te", "Be", "Be", "Be", "Te", "Te", "Te", "Be", "Be", "Be", "Te", "Te", "Te", "Be", "Be", "Be", "Te", "Te", "Te", "Be", "Be", "Be", "Be", "Be", "Be", "Te", "Te", "Te", "Te", "Te", "Te", "Cu", "Cu", "Cu", "Cu", "Be", "Cu", "Cu", "Cu", "Cu", "Cu", "Cu", "Cu", "Cu", "Cu", "Cu", "Cu", "Cu", "Cu", "Cu", "Cu", "Cu", "Cu", "Cu", "Cu", "Cu", "Cu", "Cu", "Cu", "Cu", "Cu", "Cu", "Cu", "Cu", "Cu", "Cu", "Cu", "Cu", "Cu", "Cu", "Cu", "Cu", "Cu", "Cu", "Cu", "Cu", "Cu", "Cu", "Cu", "Cu", "Cu", "Cu", "Cu", "Cu", "Cu", "Cu"], "cartesian_positions_angstrom": [[-10.249, 4.447, -15.803], [-9.098, 2.078, -15.771], [-11.402, 1.089, -15.778], [-1.858, 5.587, -15.73], [-0.672, 3.316, -15.733], [-7.797, 5.55, -15.722], [-6.593, 3.257, -15.685], [-4.228, 4.419, -15.654], [-5.44, 1.031, -15.644], [-3.013, 2.205, -15.648], [-8.543, 3.727, -14.217], [-11.96, 5.126, -14.15], [-1.217, 1.588, -14.012], [-3.589, 0.513, -13.989], [-10.926, 2.74, -13.995], [-4.848, 2.671, -13.932], [-7.293, 1.579, -13.96], [-9.614, 0.495, -13.913], [-6.072, 4.998, -13.871], [-2.242, 3.918, -13.836], [-9.26, 2.466, -12.226], [-11.403, 0.965, -12.217], [-4.156, 4.452, -12.186], [-8.036, 4.887, -12.112], [-0.241, 4.059, -11.934], [-2.021, 1.438, -10.116], [-5.986, 1.554, -10.07], [-9.972, 1.444, -9.938], [-4.047, 5.776, -9.927], [-0.067, 5.707, -9.946], [-7.91, 0.165, -9.799], [-2.014, 2.787, -8.06], [-5.972, 2.814, -8.015], [-10.027, 2.902, -7.961], [-3.995, 4.246, -8.023], [-0.024, 4.251, -8.003], [-7.982, 4.234, -7.991], [-2.001, 1.415, -6.004], [-10.006, 1.415, -6.004], [-6.004, 1.415, -6.004], [0.0, 0.0, -6.004], [-8.005, 0.0, -6.004], [-4.002, 0.0, -6.004], [0.0, 4.245, -4.002], [-8.005, 4.245, -4.002], [-4.002, 4.245, -4.002], [-10.006, 2.83, -4.002], [-6.004, 2.83, -4.002], [-2.001, 2.83, -4.002], [-10.006, 1.415, -2.001], [-6.004, 1.415, -2.001], [-2.001, 1.415, -2.001], [-8.005, 0.0, -2.001], [-4.002, 0.0, -2.001], [0.0, 0.0, -2.001], [-8.005, 4.245, 0.0], [-4.002, 4.245, 0.0], [0.0, 4.245, 0.0], [-6.004, 2.83, 0.0], [-2.001, 2.83, 0.0], [-10.006, 2.83, 0.0], [-6.004, 1.415, 2.001], [-2.001, 1.415, 2.001], [-10.006, 1.415, 2.001], [-4.002, 0.0, 2.001], [0.0, 0.0, 2.001], [-8.005, 0.0, 2.001], [-4.002, 4.245, 4.002], [0.0, 4.245, 4.002], [-8.005, 4.245, 4.002], [-2.001, 2.83, 4.002], [-10.006, 2.83, 4.002], [-6.004, 2.83, 4.002], [-2.001, 1.415, 6.004], [-10.006, 1.415, 6.004], [-6.004, 1.415, 6.004], [0.0, 0.0, 6.004], [-8.005, 0.0, 6.004], [-4.002, 0.0, 6.004], [-11.991, 4.224, 7.969], [-4.014, 4.251, 7.998], [-8.017, 4.236, 8.0], [-2.019, 2.88, 7.982], [-9.985, 2.825, 7.999], [-6.022, 2.82, 8.031], [-11.98, 0.141, 9.767], [-3.997, 5.698, 9.972], [-8.038, 5.654, 9.966], [-1.969, 1.456, 10.017], [-6.036, 1.348, 10.014], [-9.992, 1.488, 10.046], [-4.145, 4.085, 11.832], [-11.923, 4.783, 12.005], [-7.973, 4.275, 12.122], [-10.239, 2.788, 12.335], [-0.793, 1.87, 12.462], [-3.029, 0.702, 12.518], [-6.557, 1.995, 12.453], [-1.973, 3.9, 12.864], [-7.242, 5.815, 14.093], [-9.72, 4.602, 14.092], [-5.986, 3.58, 14.152], [-10.884, 1.188, 14.136], [-1.255, 5.76, 14.208], [-8.492, 2.324, 14.1], [-4.89, 1.231, 14.192], [-0.076, 3.391, 14.251], [-3.644, 4.68, 14.288], [-2.478, 2.302, 14.318], [-1.846, 4.064, 15.931], [-0.635, 1.745, 15.962], [-11.434, 5.167, 15.913], [-4.299, 2.926, 15.936], [-3.091, 0.653, 15.981], [-7.86, 4.081, 15.868], [-6.693, 1.818, 15.808], [-5.5, 5.202, 15.936], [-10.232, 2.899, 15.847], [-9.076, 0.644, 15.832], [-2.46, 2.36, 17.648], [-1.256, 5.746, 17.652], [-0.052, 3.476, 17.621], [-4.89, 1.231, 17.652], [-3.673, 4.608, 17.65], [-8.467, 2.349, 17.59], [-7.274, 5.779, 17.607], [-6.094, 3.479, 17.617], [-10.843, 1.226, 17.638], [-9.655, 4.607, 17.588], [-3.07, 0.655, 19.371], [-1.862, 4.054, 19.355], [-0.662, 1.786, 19.375], [-5.46, 5.161, 19.354], [-4.258, 2.919, 19.377], [-9.069, 0.651, 19.334], [-7.866, 4.057, 19.329], [-6.667, 1.796, 19.351], [-11.477, 5.192, 19.348], [-10.274, 2.941, 19.335], [-3.634, 4.608, 21.125], [-2.445, 2.352, 21.099], [-1.282, 5.758, 21.107], [-6.048, 3.464, 21.104], [-4.86, 1.21, 21.072], [-9.69, 4.637, 21.07], [-8.49, 2.375, 21.015], [-7.252, 5.732, 21.022], [-0.088, 3.505, 21.089], [-10.876, 1.243, 21.055]]}}, {"contact_face": "(110)", "contact_strains_percent": [-3.1, -3.1], "area_angstrom2": 68.0, "formula": "Be33Cu76Te39", "electron_barrier_eV": 1.77, "hole_barrier_eV": 0.63, "interface_energy_J_per_m2": 1.11, "rough_electron_barriers_at_the_semiconductors_upper_and_lower_faces_from_the_field_in_its_middle_eV": [1.89, 1.65], "k_mesh": [4, 4, 1], "largest_force_eV_per_angstrom": 0.022, "relaxation_settled": true, "thickest_mixed_layer_angstrom": 0.5, "contact_atoms": 76, "contact_atoms_over_3.6_angstrom_from_the_semiconductors": 48, "structure_from_the_learned_potential": {"lattice_angstrom": [[4.002, 5.66, 0.0], [-8.005, 5.66, 0.0], [0.196, -0.677, 37.656]], "species": ["Cu", "Cu", "Cu", "Cu", "Cu", "Cu", "Cu", "Cu", "Cu", "Cu", "Cu", "Cu", "Cu", "Cu", "Cu", "Cu", "Cu", "Cu", "Cu", "Cu", "Cu", "Te", "Cu", "Te", "Cu", "Te", "Te", "Te", "Te", "Be", "Be", "Be", "Be", "Be", "Be", "Te", "Te", "Te", "Te", "Te", "Te", "Be", "Be", "Be", "Te", "Te", "Te", "Be", "Be", "Be", "Te", "Te", "Te", "Be", "Be", "Be", "Te", "Te", "Te", "Be", "Be", "Be", "Te", "Te", "Te", "Be", "Be", "Be", "Te", "Te", "Te", "Be", "Be", "Be", "Te", "Te", "Te", "Be", "Be", "Be", "Te", "Te", "Te", "Be", "Be", "Be", "Be", "Be", "Be", "Te", "Te", "Te", "Te", "Te", "Cu", "Te", "Cu", "Cu", "Cu", "Cu", "Cu", "Cu", "Cu", "Cu", "Cu", "Cu", "Cu", "Cu", "Cu", "Cu", "Cu", "Cu", "Cu", "Cu", "Cu", "Cu", "Cu", "Cu", "Cu", "Cu", "Cu", "Cu", "Cu", "Cu", "Cu", "Cu", "Cu", "Cu", "Cu", "Cu", "Cu", "Cu", "Cu", "Cu", "Cu", "Cu", "Cu", "Cu", "Cu", "Cu", "Cu", "Cu", "Cu", "Cu", "Cu", "Cu", "Cu", "Cu"], "cartesian_positions_angstrom": [[1.907, 4.969, -15.771], [-0.106, 2.137, -15.768], [-4.1, 9.192, -15.712], [-2.098, 3.58, -15.716], [-4.105, 4.985, -15.651], [-6.093, 6.386, -15.685], [-0.119, 6.41, -15.669], [-2.096, 7.79, -15.531], [1.904, 7.125, -14.502], [1.905, 2.834, -14.48], [-0.111, 4.285, -14.48], [3.904, 5.664, -14.452], [-2.124, 9.871, -14.294], [-0.051, 8.573, -14.257], [-4.092, 7.147, -14.232], [-2.143, 5.689, -14.235], [-0.112, 2.098, -13.231], [1.93, 5.043, -13.197], [-0.074, 6.47, -13.129], [-6.112, 6.334, -13.085], [-2.085, 7.911, -12.737], [-3.962, 4.901, -12.47], [-2.411, 2.591, -12.315], [-3.824, 9.996, -12.06], [-6.011, 8.547, -12.002], [-0.252, 4.263, -11.791], [-1.971, 7.162, -10.11], [1.963, 7.05, -10.024], [-5.982, 7.076, -9.942], [-3.946, 5.768, -9.97], [-3.983, 11.359, -9.959], [-0.047, 5.736, -9.793], [-1.996, 8.51, -8.043], [-2.016, 2.807, -8.018], [-5.995, 8.51, -7.972], [-3.982, 4.25, -8.055], [-4.001, 9.909, -8.004], [-0.016, 4.21, -7.946], [-2.001, 7.075, -6.004], [-6.004, 7.075, -6.004], [-2.001, 1.415, -6.004], [-4.002, 5.66, -6.004], [-8.005, 5.66, -6.004], [0.0, 5.66, -6.004], [-4.002, 4.245, -4.002], [-4.002, 9.905, -4.002], [0.0, 4.245, -4.002], [-2.001, 8.49, -4.002], [-6.004, 8.49, -4.002], [-2.001, 2.83, -4.002], [-2.001, 7.075, -2.001], [-6.004, 7.075, -2.001], [-2.001, 1.415, -2.001], [-4.002, 5.66, -2.001], [-8.005, 5.66, -2.001], [0.0, 5.66, -2.001], [-4.002, 4.245, 0.0], [-4.002, 9.905, 0.0], [0.0, 4.245, 0.0], [-2.001, 8.49, 0.0], [-6.004, 8.49, 0.0], [-2.001, 2.83, 0.0], [-2.001, 7.075, 2.001], [-6.004, 7.075, 2.001], [-2.001, 1.415, 2.001], [-4.002, 5.66, 2.001], [-8.005, 5.66, 2.001], [0.0, 5.66, 2.001], [-4.002, 4.245, 4.002], [-4.002, 9.905, 4.002], [0.0, 4.245, 4.002], [-2.001, 8.49, 4.002], [-6.004, 8.49, 4.002], [-2.001, 2.83, 4.002], [-2.001, 7.075, 6.004], [-6.004, 7.075, 6.004], [-2.001, 1.415, 6.004], [-4.002, 5.66, 6.004], [-8.005, 5.66, 6.004], [0.0, 5.66, 6.004], [-4.003, 4.202, 7.921], [-0.016, 4.231, 8.006], [-3.996, 9.933, 8.052], [-2.017, 8.494, 8.004], [-6.001, 8.53, 8.02], [-2.004, 2.776, 8.053], [-4.024, 5.761, 9.73], [0.069, 5.66, 9.973], [-0.021, 0.172, 9.949], [-2.003, 7.057, 10.002], [-5.964, 7.151, 10.051], [1.967, 7.138, 10.124], [-4.078, 4.276, 11.682], [0.2, 4.156, 12.082], [-2.246, 8.447, 12.2], [-3.9, 10.568, 12.359], [-5.961, 7.921, 12.624], [0.155, 7.711, 12.932], [-3.904, 6.551, 12.912], [-1.958, 5.062, 13.004], [-5.942, 5.665, 14.005], [2.105, 4.369, 13.998], [0.064, 1.407, 14.027], [-3.885, 8.598, 14.124], [-1.876, 2.874, 14.187], [0.088, 5.703, 14.21], [-3.938, 4.267, 14.286], [-1.887, 7.169, 14.278], [-5.915, 7.82, 15.288], [-3.925, 6.43, 15.442], [0.111, 7.82, 15.503], [2.096, 6.436, 15.435], [0.111, 3.559, 15.422], [-3.914, 10.678, 15.461], [-1.916, 9.262, 15.544], [-1.911, 5.007, 15.548], [-1.911, 7.127, 16.827], [-3.912, 4.301, 16.807], [-3.927, 8.527, 16.732], [-5.898, 5.732, 16.721], [2.089, 4.28, 16.663], [0.108, 1.48, 16.698], [0.097, 5.697, 16.771], [-1.894, 2.891, 16.776], [-3.909, 6.419, 18.086], [-1.908, 9.251, 18.111], [-5.91, 7.831, 18.01], [-3.901, 10.665, 18.021], [0.1, 3.591, 18.056], [2.101, 6.413, 18.025], [-1.908, 5.008, 18.124], [0.098, 7.832, 18.094], [-5.903, 5.708, 19.359], [-3.904, 8.539, 19.342], [0.096, 1.462, 19.316], [2.103, 4.296, 19.297], [-1.908, 2.88, 19.358], [0.094, 5.717, 19.376], [-3.909, 4.295, 19.408], [-1.903, 7.132, 19.432], [-3.9, 10.655, 20.633], [-5.904, 7.831, 20.607], [2.089, 6.416, 20.613], [0.097, 3.596, 20.643], [0.09, 7.836, 20.731], [-1.904, 5.017, 20.73], [-1.906, 9.239, 20.738], [-3.896, 6.42, 20.716]]}, "structure_relaxed_in_r2scan": {"lattice_angstrom": [[4.002, 5.66, 0.0], [-8.005, 5.66, 0.0], [0.203, -0.67, 37.698]], "species": ["Cu", "Cu", "Cu", "Cu", "Cu", "Cu", "Cu", "Cu", "Cu", "Cu", "Cu", "Cu", "Cu", "Cu", "Cu", "Cu", "Cu", "Cu", "Cu", "Cu", "Cu", "Te", "Cu", "Te", "Cu", "Te", "Te", "Te", "Te", "Be", "Be", "Be", "Be", "Be", "Be", "Te", "Te", "Te", "Te", "Te", "Te", "Be", "Be", "Be", "Te", "Te", "Te", "Be", "Be", "Be", "Te", "Te", "Te", "Be", "Be", "Be", "Te", "Te", "Te", "Be", "Be", "Be", "Te", "Te", "Te", "Be", "Be", "Be", "Te", "Te", "Te", "Be", "Be", "Be", "Te", "Te", "Te", "Be", "Be", "Be", "Te", "Te", "Te", "Be", "Be", "Be", "Be", "Be", "Be", "Te", "Te", "Te", "Te", "Te", "Cu", "Te", "Cu", "Cu", "Cu", "Cu", "Cu", "Cu", "Cu", "Cu", "Cu", "Cu", "Cu", "Cu", "Cu", "Cu", "Cu", "Cu", "Cu", "Cu", "Cu", "Cu", "Cu", "Cu", "Cu", "Cu", "Cu", "Cu", "Cu", "Cu", "Cu", "Cu", "Cu", "Cu", "Cu", "Cu", "Cu", "Cu", "Cu", "Cu", "Cu", "Cu", "Cu", "Cu", "Cu", "Cu", "Cu", "Cu", "Cu", "Cu", "Cu", "Cu", "Cu", "Cu"], "cartesian_positions_angstrom": [[1.906, 4.965, -15.798], [-0.107, 2.144, -15.788], [-4.093, 9.2, -15.711], [-2.106, 3.588, -15.714], [-4.109, 4.98, -15.668], [-6.09, 6.374, -15.679], [-0.124, 6.406, -15.684], [-2.092, 7.789, -15.547], [1.904, 7.115, -14.501], [1.907, 2.833, -14.496], [-0.118, 4.275, -14.486], [3.902, 5.67, -14.453], [-2.126, 9.856, -14.294], [-0.053, 8.572, -14.259], [-4.088, 7.147, -14.243], [-2.137, 5.693, -14.254], [-0.115, 2.106, -13.238], [1.924, 5.003, -13.216], [-0.074, 6.471, -13.144], [-6.111, 6.336, -13.098], [-2.1, 7.866, -12.756], [-3.954, 4.904, -12.481], [-2.41, 2.572, -12.312], [-3.84, 9.99, -12.063], [-6.014, 8.518, -12.0], [-0.233, 4.286, -11.786], [-1.97, 7.162, -10.09], [1.97, 7.056, -10.002], [-5.984, 7.07, -9.93], [-3.939, 5.762, -9.967], [-3.988, 11.356, -9.954], [-0.034, 5.742, -9.789], [-1.998, 8.507, -8.029], [-2.01, 2.813, -8.006], [-5.998, 8.513, -7.966], [-3.984, 4.25, -8.047], [-4.003, 9.908, -7.998], [-0.012, 4.22, -7.942], [-2.001, 7.075, -6.004], [-6.004, 7.075, -6.004], [-2.001, 1.415, -6.004], [-4.002, 5.66, -6.004], [-8.005, 5.66, -6.004], [0.0, 5.66, -6.004], [-4.002, 4.245, -4.002], [-4.002, 9.905, -4.002], [0.0, 4.245, -4.002], [-2.001, 8.49, -4.002], [-6.004, 8.49, -4.002], [-2.001, 2.83, -4.002], [-2.001, 7.075, -2.001], [-6.004, 7.075, -2.001], [-2.001, 1.415, -2.001], [-4.002, 5.66, -2.001], [-8.005, 5.66, -2.001], [0.0, 5.66, -2.001], [-4.002, 4.245, 0.0], [-4.002, 9.905, 0.0], [0.0, 4.245, 0.0], [-2.001, 8.49, 0.0], [-6.004, 8.49, 0.0], [-2.001, 2.83, 0.0], [-2.001, 7.075, 2.001], [-6.004, 7.075, 2.001], [-2.001, 1.415, 2.001], [-4.002, 5.66, 2.001], [-8.005, 5.66, 2.001], [0.0, 5.66, 2.001], [-4.002, 4.245, 4.002], [-4.002, 9.905, 4.002], [0.0, 4.245, 4.002], [-2.001, 8.49, 4.002], [-6.004, 8.49, 4.002], [-2.001, 2.83, 4.002], [-2.001, 7.075, 6.004], [-6.004, 7.075, 6.004], [-2.001, 1.415, 6.004], [-4.002, 5.66, 6.004], [-8.005, 5.66, 6.004], [0.0, 5.66, 6.004], [-3.999, 4.203, 7.913], [-0.02, 4.227, 8.006], [-3.996, 9.931, 8.048], [-2.011, 8.499, 7.989], [-6.004, 8.531, 8.005], [-2.007, 2.775, 8.046], [-4.026, 5.762, 9.717], [0.069, 5.652, 9.975], [-0.015, 0.169, 9.942], [-2.004, 7.04, 9.96], [-5.966, 7.147, 10.023], [1.965, 7.125, 10.111], [-4.086, 4.289, 11.671], [0.177, 4.093, 12.102], [-2.257, 8.403, 12.154], [-3.884, 10.555, 12.381], [-5.959, 7.876, 12.613], [0.153, 7.747, 12.945], [-3.902, 6.534, 12.929], [-1.961, 5.055, 12.988], [-5.941, 5.675, 14.023], [2.099, 4.365, 13.98], [0.065, 1.422, 14.025], [-3.883, 8.589, 14.117], [-1.873, 2.875, 14.192], [0.097, 5.72, 14.192], [-3.939, 4.273, 14.276], [-1.879, 7.17, 14.263], [-5.913, 7.827, 15.284], [-3.926, 6.435, 15.445], [0.12, 7.828, 15.492], [2.1, 6.428, 15.415], [0.119, 3.571, 15.417], [-3.919, 10.676, 15.459], [-1.919, 9.275, 15.537], [-1.902, 5.008, 15.544], [-1.91, 7.136, 16.816], [-3.908, 4.306, 16.794], [-3.926, 8.536, 16.743], [-5.9, 5.735, 16.728], [2.091, 4.281, 16.668], [0.109, 1.487, 16.708], [0.106, 5.703, 16.78], [-1.885, 2.89, 16.769], [-3.905, 6.425, 18.094], [-1.902, 9.254, 18.127], [-5.908, 7.834, 18.026], [-3.894, 10.675, 18.036], [0.105, 3.595, 18.072], [2.105, 6.42, 18.039], [-1.902, 5.016, 18.128], [0.098, 7.842, 18.086], [-5.896, 5.707, 19.378], [-3.901, 8.55, 19.358], [0.101, 1.464, 19.344], [2.108, 4.305, 19.303], [-1.903, 2.883, 19.358], [0.097, 5.725, 19.388], [-3.902, 4.305, 19.413], [-1.9, 7.136, 19.441], [-3.891, 10.659, 20.669], [-5.892, 7.835, 20.627], [2.089, 6.424, 20.637], [0.099, 3.604, 20.666], [0.097, 7.842, 20.737], [-1.905, 5.02, 20.743], [-1.897, 9.242, 20.768], [-3.89, 6.433, 20.739]]}}, {"contact_face": "(311)", "contact_strains_percent": [-0.5, -4.6], "area_angstrom2": 90.6, "formula": "Be46Cu99Te51", "electron_barrier_eV": 1.75, "hole_barrier_eV": 0.66, "interface_energy_J_per_m2": 1.23, "rough_electron_barriers_at_the_semiconductors_upper_and_lower_faces_from_the_field_in_its_middle_eV": [1.63, 1.87], "k_mesh": [4, 2, 1], "largest_force_eV_per_angstrom": 0.045, "relaxation_settled": true, "thickest_mixed_layer_angstrom": 1.4, "contact_atoms": 99, "contact_atoms_over_3.6_angstrom_from_the_semiconductors": 58, "structure_from_the_learned_potential": {"lattice_angstrom": [[-8.005, 0.0, 0.0], [-4.002, -11.32, 0.0], [1.902, -0.535, 37.256]], "species": ["Cu", "Cu", "Cu", "Cu", "Cu", "Cu", "Cu", "Cu", "Cu", "Cu", "Cu", "Cu", "Cu", "Cu", "Cu", "Cu", "Cu", "Cu", "Be", "Cu", "Cu", "Cu", "Cu", "Cu", "Cu", "Cu", "Cu", "Te", "Te", "Te", "Te", "Te", "Te", "Te", "Te", "Be", "Be", "Be", "Be", "Be", "Be", "Be", "Be", "Te", "Te", "Te", "Te", "Te", "Te", "Te", "Te", "Be", "Be", "Be", "Be", "Te", "Te", "Te", "Te", "Be", "Be", "Be", "Be", "Te", "Te", "Te", "Te", "Be", "Be", "Be", "Be", "Te", "Te", "Te", "Te", "Be", "Be", "Be", "Be", "Te", "Te", "Te", "Te", "Be", "Be", "Be", "Be", "Te", "Te", "Te", "Te", "Be", "Be", "Be", "Be", "Te", "Te", "Te", "Te", "Be", "Be", "Be", "Be", "Te", "Te", "Te", "Te", "Be", "Be", "Be", "Be", "Be", "Be", "Be", "Be", "Te", "Te", "Te", "Te", "Te", "Te", "Te", "Cu", "Cu", "Cu", "Cu", "Cu", "Cu", "Cu", "Cu", "Cu", "Cu", "Be", "Cu", "Cu", "Cu", "Cu", "Cu", "Cu", "Cu", "Cu", "Cu", "Cu", "Cu", "Cu", "Cu", "Cu", "Cu", "Cu", "Cu", "Cu", "Cu", "Cu", "Cu", "Cu", "Cu", "Cu", "Cu", "Cu", "Cu", "Cu", "Cu", "Cu", "Cu", "Cu", "Cu", "Cu", "Cu", "Cu", "Cu", "Cu", "Cu", "Cu", "Cu", "Cu", "Cu", "Cu", "Cu", "Cu", "Cu", "Cu", "Cu", "Cu", "Cu", "Cu", "Cu", "Cu", "Cu", "Cu", "Cu", "Cu", "Cu", "Cu", "Cu", "Cu", "Cu"], "cartesian_positions_angstrom": [[-2.34, -1.915, -15.359], [-10.375, -6.95, -15.352], [-6.329, -5.664, -15.344], [-6.362, -0.676, -15.342], [-6.333, -8.23, -15.304], [-6.307, -10.671, -15.272], [-2.262, -4.393, -15.191], [-6.266, -3.214, -15.201], [-10.296, -9.488, -15.202], [-8.216, -6.969, -14.333], [-8.201, -2.041, -14.284], [-4.204, -0.602, -14.283], [-4.173, -8.238, -14.211], [-4.175, -5.606, -14.178], [-8.148, -9.472, -14.137], [-8.121, -4.487, -14.109], [-4.156, -10.727, -14.116], [-4.09, -3.138, -14.107], [-5.996, -1.885, -13.344], [-6.064, -6.854, -13.215], [-2.032, -0.637, -13.179], [-9.973, -5.718, -13.065], [-9.984, -10.84, -12.968], [-5.972, -4.27, -12.9], [-5.998, -9.404, -12.883], [-10.015, -8.355, -12.923], [-1.928, -3.201, -12.74], [-7.87, -1.182, -11.886], [-3.951, -6.971, -11.866], [-4.027, -1.554, -11.849], [-8.069, -7.076, -11.749], [-6.019, -9.889, -10.133], [-9.998, -9.867, -10.099], [-6.019, -4.248, -10.107], [-1.979, -4.166, -10.096], [-4.019, 0.087, -9.846], [-3.984, -5.525, -9.829], [-7.998, 0.148, -9.783], [-8.024, -5.553, -9.81], [-6.005, -8.501, -8.061], [-6.006, -2.844, -8.058], [-9.994, -8.497, -8.029], [-2.001, -2.822, -8.031], [-3.993, -7.088, -7.983], [-4.007, -1.43, -7.972], [-8.002, -1.428, -7.966], [-8.003, -7.091, -7.956], [-10.006, -9.905, -6.004], [-6.004, -9.905, -6.004], [-6.004, -4.245, -6.004], [-2.001, -4.245, -6.004], [-8.005, -5.66, -6.004], [-4.002, -5.66, -6.004], [-4.002, 0.0, -6.004], [-8.005, 0.0, -6.004], [-8.005, -7.075, -4.002], [-4.002, -7.075, -4.002], [-4.002, -1.415, -4.002], [-8.005, -1.415, -4.002], [-6.004, -2.83, -4.002], [-2.001, -2.83, -4.002], [-6.004, -8.49, -4.002], [-10.006, -8.49, -4.002], [-6.004, -4.245, -2.001], [-2.001, -4.245, -2.001], [-6.004, -9.905, -2.001], [-10.006, -9.905, -2.001], [-4.002, 0.0, -2.001], [-8.005, 0.0, -2.001], [-4.002, -5.66, -2.001], [-8.005, -5.66, -2.001], [-4.002, -1.415, 0.0], [-8.005, -1.415, 0.0], [-4.002, -7.075, 0.0], [-8.005, -7.075, 0.0], [-6.004, -8.49, 0.0], [-10.006, -8.49, 0.0], [-2.001, -2.83, 0.0], [-6.004, -2.83, 0.0], [-6.004, -9.905, 2.001], [-10.006, -9.905, 2.001], [-2.001, -4.245, 2.001], [-6.004, -4.245, 2.001], [-4.002, -5.66, 2.001], [-8.005, -5.66, 2.001], [0.0, 0.0, 2.001], [-4.002, 0.0, 2.001], [-4.002, -7.075, 4.002], [-8.005, -7.075, 4.002], [-8.005, -1.415, 4.002], [-4.002, -1.415, 4.002], [-2.001, -2.83, 4.002], [-6.004, -2.83, 4.002], [-10.006, -8.49, 4.002], [-6.004, -8.49, 4.002], [-2.001, -4.245, 6.004], [-6.004, -4.245, 6.004], [-10.006, -9.905, 6.004], [-6.004, -9.905, 6.004], [0.0, 0.0, 6.004], [-4.002, 0.0, 6.004], [-8.005, -5.66, 6.004], [-4.002, -5.66, 6.004], [-3.996, -1.462, 7.912], [-8.0, -1.424, 7.972], [-4.009, -7.131, 7.98], [-8.017, -7.024, 8.037], [-1.997, -2.823, 7.989], [-5.998, -2.831, 8.013], [-6.05, -8.49, 8.036], [-9.977, -8.507, 8.059], [-3.988, 0.044, 9.691], [-4.019, -5.623, 9.853], [-8.015, -5.34, 9.844], [-7.993, 0.039, 9.886], [-2.14, -4.104, 10.082], [-5.922, -4.122, 10.09], [-6.019, -9.938, 10.14], [-9.955, -9.978, 10.164], [-3.914, -7.235, 11.788], [-7.904, -6.59, 11.899], [-7.975, -1.453, 11.86], [-3.872, 0.13, 11.928], [-3.555, -2.447, 11.96], [-5.87, -8.814, 12.768], [-5.695, -3.709, 12.888], [-1.755, -4.798, 12.952], [-9.769, -9.985, 12.978], [-5.646, -1.222, 13.009], [-1.722, 0.022, 13.086], [-5.748, -6.225, 13.197], [-9.815, -7.491, 13.199], [-1.737, -2.424, 13.377], [-7.604, -4.988, 14.138], [-3.547, -1.206, 14.119], [-3.67, -8.766, 14.135], [-7.6, -10.033, 14.137], [-3.582, -3.669, 14.127], [-7.555, 0.049, 14.161], [-3.574, -6.132, 14.23], [-7.549, -2.521, 14.223], [-7.583, -7.594, 14.294], [-5.464, -9.987, 15.218], [-1.433, -3.732, 15.242], [-5.441, -4.908, 15.269], [-5.414, 0.048, 15.253], [-9.476, -8.804, 15.264], [-5.397, -2.454, 15.269], [-5.422, -7.489, 15.346], [-1.406, -1.203, 15.336], [-9.42, -6.228, 15.348], [-3.267, -4.959, 16.403], [-7.28, -3.717, 16.392], [-3.25, -2.457, 16.402], [-3.253, -7.499, 16.4], [-7.246, -6.221, 16.416], [-11.309, -10.026, 16.355], [-7.286, -8.775, 16.414], [-7.242, -1.202, 16.411], [-3.262, 0.048, 16.392], [-5.078, -6.221, 17.514], [-9.092, -4.973, 17.525], [-5.094, -3.703, 17.51], [-5.102, -8.753, 17.508], [-9.094, -7.503, 17.512], [-1.098, 0.063, 17.515], [-9.122, -10.019, 17.493], [-1.09, -2.464, 17.526], [-5.088, -1.198, 17.503], [-6.931, -7.486, 18.61], [-2.914, -6.239, 18.629], [-6.907, -4.967, 18.626], [-6.933, -10.007, 18.617], [-10.935, -8.756, 18.61], [-2.93, -1.203, 18.62], [-6.929, 0.06, 18.626], [-2.91, -3.722, 18.632], [-6.927, -2.451, 18.621], [-8.768, -8.753, 19.724], [-4.772, -7.492, 19.722], [-8.758, -6.225, 19.736], [-4.756, 0.064, 19.729], [-4.741, -10.0, 19.733], [-4.761, -2.462, 19.727], [-0.768, -1.189, 19.731], [-4.718, -4.968, 19.737], [-8.73, -3.722, 19.743], [-10.551, -10.007, 20.88], [-6.605, -8.761, 20.82], [-10.622, -7.488, 20.831], [-6.613, -1.19, 20.832], [-2.584, 0.068, 20.831], [-6.544, -3.735, 20.845], [-2.604, -2.468, 20.83], [-6.602, -6.222, 20.82], [-2.529, -4.963, 20.888]]}, "structure_relaxed_in_r2scan": {"lattice_angstrom": [[-8.005, 0.0, 0.0], [-4.002, -11.32, 0.0], [1.908, -0.558, 37.282]], "species": ["Cu", "Cu", "Cu", "Cu", "Cu", "Cu", "Cu", "Cu", "Cu", "Cu", "Cu", "Cu", "Cu", "Cu", "Cu", "Cu", "Cu", "Cu", "Be", "Cu", "Cu", "Cu", "Cu", "Cu", "Cu", "Cu", "Cu", "Te", "Te", "Te", "Te", "Te", "Te", "Te", "Te", "Be", "Be", "Be", "Be", "Be", "Be", "Be", "Be", "Te", "Te", "Te", "Te", "Te", "Te", "Te", "Te", "Be", "Be", "Be", "Be", "Te", "Te", "Te", "Te", "Be", "Be", "Be", "Be", "Te", "Te", "Te", "Te", "Be", "Be", "Be", "Be", "Te", "Te", "Te", "Te", "Be", "Be", "Be", "Be", "Te", "Te", "Te", "Te", "Be", "Be", "Be", "Be", "Te", "Te", "Te", "Te", "Be", "Be", "Be", "Be", "Te", "Te", "Te", "Te", "Be", "Be", "Be", "Be", "Te", "Te", "Te", "Te", "Be", "Be", "Be", "Be", "Be", "Be", "Be", "Be", "Te", "Te", "Te", "Te", "Te", "Te", "Te", "Cu", "Cu", "Cu", "Cu", "Cu", "Cu", "Cu", "Cu", "Cu", "Cu", "Be", "Cu", "Cu", "Cu", "Cu", "Cu", "Cu", "Cu", "Cu", "Cu", "Cu", "Cu", "Cu", "Cu", "Cu", "Cu", "Cu", "Cu", "Cu", "Cu", "Cu", "Cu", "Cu", "Cu", "Cu", "Cu", "Cu", "Cu", "Cu", "Cu", "Cu", "Cu", "Cu", "Cu", "Cu", "Cu", "Cu", "Cu", "Cu", "Cu", "Cu", "Cu", "Cu", "Cu", "Cu", "Cu", "Cu", "Cu", "Cu", "Cu", "Cu", "Cu", "Cu", "Cu", "Cu", "Cu", "Cu", "Cu", "Cu", "Cu", "Cu", "Cu", "Cu", "Cu"], "cartesian_positions_angstrom": [[-2.342, -1.888, -15.357], [-10.378, -6.933, -15.341], [-6.317, -5.647, -15.354], [-6.357, -0.662, -15.34], [-6.337, -8.202, -15.325], [-6.306, -10.653, -15.275], [-2.259, -4.375, -15.193], [-6.267, -3.197, -15.22], [-10.31, -9.481, -15.236], [-8.216, -6.939, -14.332], [-8.197, -2.023, -14.286], [-4.201, -0.572, -14.275], [-4.188, -8.236, -14.223], [-4.165, -5.589, -14.175], [-8.149, -9.442, -14.166], [-8.106, -4.476, -14.125], [-4.157, -10.725, -14.129], [-4.097, -3.113, -14.119], [-5.993, -1.854, -13.374], [-6.066, -6.826, -13.228], [-2.031, -0.639, -13.172], [-9.961, -5.703, -13.056], [-9.997, -10.802, -12.97], [-5.957, -4.253, -12.902], [-6.001, -9.419, -12.898], [-10.029, -8.322, -13.006], [-1.934, -3.215, -12.777], [-7.875, -1.206, -11.878], [-3.958, -6.97, -11.876], [-4.03, -1.549, -11.842], [-8.052, -7.166, -11.754], [-6.013, -9.903, -10.11], [-10.003, -9.894, -10.061], [-6.028, -4.258, -10.098], [-1.975, -4.186, -10.09], [-4.017, 0.072, -9.846], [-3.993, -5.535, -9.837], [-8.003, 0.127, -9.776], [-8.021, -5.586, -9.84], [-6.006, -8.502, -8.052], [-6.007, -2.848, -8.048], [-9.996, -8.493, -8.02], [-2.0, -2.83, -8.026], [-3.996, -7.086, -7.98], [-4.007, -1.438, -7.969], [-8.004, -1.437, -7.959], [-8.005, -7.091, -7.956], [-10.006, -9.905, -6.004], [-6.004, -9.905, -6.004], [-6.004, -4.245, -6.004], [-2.001, -4.245, -6.004], [-8.005, -5.66, -6.004], [-4.002, -5.66, -6.004], [-4.002, 0.0, -6.004], [-8.005, 0.0, -6.004], [-8.005, -7.075, -4.002], [-4.002, -7.075, -4.002], [-4.002, -1.415, -4.002], [-8.005, -1.415, -4.002], [-6.004, -2.83, -4.002], [-2.001, -2.83, -4.002], [-6.004, -8.49, -4.002], [-10.006, -8.49, -4.002], [-6.004, -4.245, -2.001], [-2.001, -4.245, -2.001], [-6.004, -9.905, -2.001], [-10.006, -9.905, -2.001], [-4.002, 0.0, -2.001], [-8.005, 0.0, -2.001], [-4.002, -5.66, -2.001], [-8.005, -5.66, -2.001], [-4.002, -1.415, 0.0], [-8.005, -1.415, 0.0], [-4.002, -7.075, 0.0], [-8.005, -7.075, 0.0], [-6.004, -8.49, 0.0], [-10.006, -8.49, 0.0], [-2.001, -2.83, 0.0], [-6.004, -2.83, 0.0], [-6.004, -9.905, 2.001], [-10.006, -9.905, 2.001], [-2.001, -4.245, 2.001], [-6.004, -4.245, 2.001], [-4.002, -5.66, 2.001], [-8.005, -5.66, 2.001], [0.0, 0.0, 2.001], [-4.002, 0.0, 2.001], [-4.002, -7.075, 4.002], [-8.005, -7.075, 4.002], [-8.005, -1.415, 4.002], [-4.002, -1.415, 4.002], [-2.001, -2.83, 4.002], [-6.004, -2.83, 4.002], [-10.006, -8.49, 4.002], [-6.004, -8.49, 4.002], [-2.001, -4.245, 6.004], [-6.004, -4.245, 6.004], [-10.006, -9.905, 6.004], [-6.004, -9.905, 6.004], [0.0, 0.0, 6.004], [-4.002, 0.0, 6.004], [-8.005, -5.66, 6.004], [-4.002, -5.66, 6.004], [-4.0, -1.446, 7.915], [-8.003, -1.418, 7.965], [-4.009, -7.114, 7.98], [-8.02, -7.024, 8.027], [-2.005, -2.812, 7.973], [-5.994, -2.823, 8.005], [-6.045, -8.485, 8.031], [-9.986, -8.502, 8.051], [-4.012, 0.009, 9.749], [-4.013, -5.594, 9.852], [-8.009, -5.341, 9.824], [-7.998, 0.074, 9.866], [-2.126, -4.085, 10.057], [-5.922, -4.112, 10.076], [-6.036, -9.924, 10.123], [-9.966, -9.947, 10.129], [-3.913, -7.195, 11.785], [-7.918, -6.56, 11.904], [-7.96, -1.416, 11.852], [-3.849, 0.076, 11.972], [-3.57, -2.448, 11.958], [-5.849, -8.851, 12.792], [-5.683, -3.721, 12.915], [-1.756, -4.797, 12.991], [-9.753, -10.0, 12.997], [-5.644, -1.236, 13.023], [-1.713, 0.003, 13.125], [-5.761, -6.251, 13.2], [-9.814, -7.502, 13.184], [-1.742, -2.421, 13.388], [-7.599, -5.003, 14.157], [-3.554, -1.221, 14.149], [-3.661, -8.778, 14.141], [-7.597, -10.049, 14.162], [-3.58, -3.679, 14.152], [-7.54, 0.041, 14.169], [-3.575, -6.146, 14.231], [-7.551, -2.542, 14.212], [-7.581, -7.617, 14.285], [-5.452, -9.992, 15.228], [-1.425, -3.742, 15.27], [-5.438, -4.925, 15.277], [-5.41, 0.032, 15.27], [-9.474, -8.805, 15.276], [-5.403, -2.46, 15.285], [-5.42, -7.495, 15.339], [-1.4, -1.22, 15.345], [-9.42, -6.248, 15.342], [-3.26, -4.97, 16.419], [-7.274, -3.722, 16.409], [-3.251, -2.458, 16.423], [-3.254, -7.508, 16.408], [-7.245, -6.233, 16.416], [-11.302, -10.036, 16.38], [-7.282, -8.774, 16.423], [-7.247, -1.214, 16.415], [-3.256, 0.034, 16.409], [-5.077, -6.228, 17.531], [-9.088, -4.987, 17.534], [-5.093, -3.713, 17.52], [-5.101, -8.76, 17.514], [-9.092, -7.508, 17.532], [-1.095, 0.052, 17.52], [-9.115, -10.028, 17.505], [-1.088, -2.47, 17.541], [-5.093, -1.208, 17.52], [-6.925, -7.487, 18.621], [-2.912, -6.244, 18.64], [-6.912, -4.975, 18.634], [-6.933, -10.012, 18.624], [-10.933, -8.761, 18.621], [-2.926, -1.206, 18.633], [-6.93, 0.053, 18.635], [-2.909, -3.726, 18.645], [-6.92, -2.46, 18.629], [-8.762, -8.76, 19.737], [-4.765, -7.498, 19.732], [-8.753, -6.226, 19.754], [-4.756, 0.051, 19.737], [-4.75, -10.006, 19.737], [-4.752, -2.466, 19.74], [-0.76, -1.194, 19.736], [-4.724, -4.97, 19.741], [-8.732, -3.722, 19.749], [-10.559, -10.012, 20.875], [-6.606, -8.756, 20.834], [-10.61, -7.492, 20.848], [-6.606, -1.197, 20.849], [-2.581, 0.063, 20.845], [-6.551, -3.73, 20.85], [-2.595, -2.464, 20.847], [-6.593, -6.225, 20.838], [-2.525, -4.968, 20.896]]}}], "notes_on_the_results": {"notes": ["in cells 2, 3 and 4 the two interfaces together are rich in the semiconductor's anions, as the search could choose among a face's endings and add atoms; a real contact with fewer to draw on could have another barrier", "the search could add or remove atoms at the chemical potentials given, as if from a reservoir, and the interface energy includes what that gained; had the two crystals been their only source, with pure elements left over, the same cells would give 1.40 J/m², or less if those elements reacted in turn"]}, "run_times": ["structure search with the learned potential PET-MAD, 8 runs (148 to 231 atoms): 581 to 1,289 s each on 16 vCPUs (AMD EPYC).", "r²SCAN relaxation in our DFT code (231 atoms): 474 s on 60 vCPUs (AMD EPYC).", "r²SCAN single point in our DFT code (231 atoms): 1,296 s on 60 vCPUs (AMD EPYC).", "r²SCAN relaxation in our DFT code, 3 runs (148 to 196 atoms): 179 to 307 s each on 16 vCPUs (AMD EPYC).", "r²SCAN single point in our DFT code, 2 runs (148 to 149 atoms): 283 to 332 s each on 16 vCPUs (AMD EPYC, Intel Xeon).", "r²SCAN single point in our DFT code (196 atoms): 232 s on 60 vCPUs (AMD EPYC)."]}